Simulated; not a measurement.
{"formula": "Ba3SiS5", "space_group": "Pnma", "property": "Seebeck coefficient against doping and temperature", "of": {"carriers": "holes"}, "method": {"name": "Boltzmann equation at a constant relaxation time, on r²SCAN's bands with spin–orbit coupling and without rVV10", "program": "The DFT code and BoltzTraP2 26.3.1", "known_error": "In our only tests with gaps over 1 eV in r²SCAN, on three oxides and TiCoSb, whose gaps reach 2.2 eV, it fell short of all 14 measured coefficients, typically by a third. Our checks add no k-points between the lines that a note describes, so a value can occasionally be off by several times what they show, above all where many bands cross near an edge, as in a supercell."}, "notes": ["Each mass is that of one parabolic band with as many holes and the same conductivity or Seebeck coefficient.", "The values without an axis are for grains of all orientations side by side.", "While one sign of carrier conducts, the coefficient depends on how the relaxation time changes with energy, and not on its length. The second set of values has scattering in proportion to the density of states, which in doped crystals missed measurements by more, nearly always falling short, and sometimes had the wrong sign.", "Doping only moves the Fermi level in the static crystal's bands, which is crude at 10²¹ per cm³. Phonon drag and polarons are left out, and whether the crystal can be so doped or so heated isn't calculated.", "The remaining notes are on the crystal's structure and ground state.", "The gap in r²SCAN+rVV10 is typically 20 to 30% too narrow, by our tests."], "caution": "Some of these results are doubtful; see the notes after them.", "structure": {"cell": {"a": 11.941, "b": 9.478, "c": 8.545}, "sites": [["Ba", "4c", 0.0225, 0.25, 0.1128], ["Ba", "8d", 0.1815, 0.0193, 0.5763], ["Si", "4c", 0.4024, 0.25, 0.8062], ["S", "4c", 0.2266, 0.25, 0.8497], ["S", "4c", 0.2664, 0.25, 0.3178], ["S", "4c", 0.4946, 0.25, 0.0161], ["S", "8d", 0.0554, 0.5644, 0.1851]], "relaxed_in": "r²SCAN+rVV10", "starting_structure": "a measured one from the Crystallography Open Database"}, "values": {"net_doping_per_cm3": [1e+18, 1e+19, 1e+20, 1e+21], "seebeck_coefficient_microvolt_per_K": {"300 K": [696, 499, 307, 130], "600 K": [769, 570, 372, 176], "900 K": [797, 599, 400, 201]}, "seebeck_coefficient_with_scattering_by_density_of_states_microvolt_per_K": {"300 K": [562, 365, 181, 86], "600 K": [713, 515, 321, 155], "900 K": [770, 572, 374, 186]}, "seebeck_coefficient_by_axis_microvolt_per_K": {"a": {"300 K": [705, 507, 313, 124], "600 K": [760, 561, 363, 162], "900 K": [784, 585, 386, 185]}, "b": {"300 K": [701, 504, 314, 145], "600 K": [786, 588, 390, 195], "900 K": [818, 619, 421, 222]}, "c": {"300 K": [672, 475, 288, 131], "600 K": [769, 571, 373, 181], "900 K": [801, 602, 404, 206]}}, "conductivity_over_relaxation_time_1e18_per_ohm_m_s": {"300 K": [0.0073, 0.073, 0.7, 5.7], "600 K": [0.005, 0.05, 0.5, 4.5], "900 K": [0.0041, 0.041, 0.4, 3.7]}, "conductivity_over_relaxation_time_by_axis_1e18_per_ohm_m_s": {"a": {"300 K": [0.011, 0.11, 1.1, 9.3], "600 K": [0.0077, 0.077, 0.76, 6.8], "900 K": [0.0059, 0.059, 0.59, 5.3]}, "b": {"300 K": [0.0052, 0.052, 0.5, 4.1], "600 K": [0.004, 0.04, 0.39, 3.7], "900 K": [0.0035, 0.035, 0.35, 3.4]}, "c": {"300 K": [0.0053, 0.053, 0.49, 3.5], "600 K": [0.0034, 0.033, 0.33, 3.0], "900 K": [0.0027, 0.027, 0.27, 2.5]}}, "fermi_level_below_the_valence_band_top_eV": {"300 K": [-0.13, -0.07, -0.01, 0.06], "600 K": [-0.34, -0.22, -0.1, 0.03], "900 K": [-0.57, -0.39, -0.21, -0.01]}, "conductivity_mass_in_electron_masses": {"300 K": [3.8, 3.9, 4.0, 5.0], "600 K": [5.6, 5.6, 5.7, 6.3], "900 K": [6.9, 6.9, 7.0, 7.5]}, "seebeck_mass_in_electron_masses": {"300 K": [4.8, 4.8, 5.0, 5.0], "600 K": [4.2, 4.2, 4.2, 3.9], "900 K": [3.5, 3.5, 3.5, 3.2]}, "highest_power_factor_over_relaxation_time_1e10_W_per_m_K2_s": {"300 K": 11, "600 K": 14, "900 K": 15}, "doping_at_that_power_factor_per_cm3": {"300 K": 6e+20, "600 K": 9e+20, "900 K": 1e+21}, "seebeck_coefficient_at_that_power_factor_microvolt_per_K": {"300 K": 175, "600 K": 189, "900 K": 201}, "gap_of_these_bands_eV": 3.24}, "ground_state": {"method": "r²SCAN+rVV10", "program": "dft", "energy_above_hull_meV_per_atom": 0, "magnetic_order": "none"}, "notes_on_the_results": {"notes": ["The bands have a gap of 3.24 eV, against a gap of 3.26 eV without spin–orbit coupling.", "Within 0.3 eV of their top, the valence bands have maxima at Γ (one valley), at Γ (one valley, 0.05 eV lower), at the zone-boundary point k = (0, 0.5, 0.5) (one valley, 0.05 eV lower), at Γ (one valley, 0.07 eV lower) and further off at other points. Here k is in the reciprocal axes of the conventional cell. Valleys with a barrier of under 15 meV between them count as one. Where two bands cross, the interpolation can make the crossing look like a valley.", "The sums count the calculated bands' states within 1.2 eV of the band edges, with BoltzTraP2's limit on the Fermi function's argument (fd._FD_XMAX) set to 60. For the second set, our script finds the mean squared velocity at each energy in bins of 0.005 meV, on up to eight randomly shifted k-meshes.", "BoltzTraP2 interpolated the bands from 188 k-points that symmetry leaves distinct, and misses further points near the edges by about 3 meV. The crystal's lattice planes lie up to 11.9 Å apart, so each k-point near a band edge was put on a line of 12 across the zone, at right angles to those planes. As a check, the sums were repeated with lines of half as many, and with a Fourier series that is smoother from one line to the next, each time with other random shifts. That changes the given tables of Seebeck coefficients and conductivities by 2% or less, with a coefficient's size taken as at least 86 μV/K and at most 500.", "The highest power factor is sought among the dopings of 10¹⁷ to 10²¹ per cm³ that give the coefficient the carriers' own sign, and leave the Fermi level within 0.5 eV of the gap. At 900 K it is still rising at one of those limits."]}, "run_times": {"this_property": ["r²SCAN single point (36 atoms, 12 k-points): 18 s on 4 vCPUs (AMD EPYC).", "r²SCAN single point (36 atoms, 54 k-points): 14 s on 16 vCPUs (AMD EPYC).", "r²SCAN single point with band energies, 2 runs (36 atoms, 12 k-points): 11 s (bands at 4 k-points) and 34 s (bands at 47 k-points) on 16 vCPUs (AMD EPYC).", "r²SCAN+SOC single point with band energies, 3 runs (36 atoms, 12 k-points): from 26 s (bands at 4 k-points) to 4.8 min (bands at 74 k-points) on 16 vCPUs, summing to 6.2 min.", "r²SCAN+SOC single point with band energies (36 atoms, 12 k-points, bands at 124 k-points): 4.6 min on 16 vCPUs (Intel Xeon).", "BoltzTraP2, band interpolation and Boltzmann transport, 3 runs (36 atoms, 35 bands): from 19 s to 26 s (both of those: 188 irreducible k-points) on 4 vCPUs (AMD EPYC), summing to 65 s.", "BoltzTraP2, band interpolation and search for valleys (36 atoms, 35 bands, 70 irreducible k-points): 2 s on 4 vCPUs (AMD EPYC).", "Together these used 3.2 vCPU-hours."]}}